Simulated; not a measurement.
{"formula": "La2Rh4GaSn3", "space_group": "P-4m2", "property": "electric field gradients and quadrupole couplings", "method": {"name": "r²SCAN", "program": "dft", "known_error": "In our tests on 74 crystals, 83 quadrupole couplings of various elements lay typically 10% from the measured ones, and within 25% four times in five, though small ones can be far off."}, "notes": ["The gradients are for atoms at rest. Vzz is the tensor's principal value of largest size. A coupling is the size of eQVzz/h, for the isotope's tabulated quadrupole moment Q (Stone, IAEA, INDC(NDS)-0833, 2021). A site's number counts its element's sites in the structure's order.", "Spin–orbit coupling is left out, which can move the gradients at and beside Sn. In our tests it moved some heavy elements' by next to nothing, and Bi's in Bi₂Se₃ by over half."], "caution": "Some of these results are doubtful; see the notes after them.", "values": {"sites": {"La": {"Vzz_1e21_V_per_m2": 3.31, "asymmetry": 0.31, "isotope": "139La", "quadrupole_coupling_size_MHz": 16.5, "highest_NQR_line_MHz": 3.5}, "Rh1": {"Vzz_1e21_V_per_m2": 0.1, "asymmetry": 0.0}, "Rh2": {"Vzz_1e21_V_per_m2": 0.34, "asymmetry": 0.0}, "Rh3": {"Vzz_1e21_V_per_m2": 3.77, "asymmetry": 0.13}, "Ga": {"Vzz_1e21_V_per_m2": -1.35, "asymmetry": 0.0, "Vzz_axis": "along c", "isotope": "69Ga", "quadrupole_coupling_size_MHz": 5.58, "highest_NQR_line_MHz": 2.79}, "Sn1": {"Vzz_1e21_V_per_m2": -6.65, "asymmetry": 0.0}, "Sn2": {"Vzz_1e21_V_per_m2": -6.35, "asymmetry": 0.06}}}, "structure": {"cell": {"a": 4.467, "c": 10.603}, "sites": [["La", "2g", 0, 0.5, 0.2538], ["Rh", "1a", 0, 0, 0], ["Rh", "1b", 0.5, 0.5, 0], ["Rh", "2g", 0, 0.5, 0.6248], ["Ga", "1c", 0.5, 0.5, 0.5], ["Sn", "1d", 0, 0, 0.5], ["Sn", "2g", 0, 0.5, 0.8695]], "relaxed_in": "r²SCAN", "starting_structure": "a calculated one from the Alexandria database"}, "ground_state": {"method": "r²SCAN", "program": "dft", "energy_above_hull_meV_per_atom": 26, "magnetic_order": "none"}, "notes_on_the_results": {"notes": ["By Löwdin's projections, Ga's p orbital along the axis of Vzz holds 0.77 electrons, and the two across it 0.70 each on average. These counts move charge from anions to cations, so they compare only between sites with like neighbours, and to about 0.03 electron. In our tests an imbalance of under 0.2 electron followed the gradient poorly.", "At La, Rh1, Rh2, Rh3, Sn1 and Sn2, a coarser mesh of k-points may change the gradient by up to a quarter, or by 0.04 × 10²¹ V/m² where it is small."]}, "run_times": {"this_property": ["r²SCAN single point with electric field gradients (10 atoms, 1,960 k-points): 33 s on 16 vCPUs (AMD EPYC).", "r²SCAN single point with electric field gradients (10 atoms, 864 k-points): 59 s on 4 vCPUs (AMD EPYC).", "r²SCAN single point (10 atoms, 432 k-points): 52 s on 4 vCPUs (AMD EPYC).", "Together these used 16 vCPU-minutes."]}}